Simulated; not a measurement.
{"formula": "La6PdAu", "space_group": "I4/mmm", "property": "electric field gradients and quadrupole couplings", "method": {"name": "r²SCAN", "program": "our DFT code", "known_error": "These runs use's own PAW data, which differ from the ground state's."}, "notes": ["The gradients are for atoms at rest. Vzz is the tensor's principal value of largest size. A coupling is the size of eQVzz/h, for the isotope's tabulated quadrupole moment Q (Stone, IAEA, INDC(NDS)-0833, 2021). A site's number counts its element's sites in the structure's order.", "Spin–orbit coupling is left out, which can move the gradients at and beside Au. In our tests it moved some heavy elements' by next to nothing, and Bi's in Bi₂Se₃ by over half."], "caution": "Some of these results are doubtful; see the notes after them.", "values": {"sites": {"La1": {"Vzz_1e21_V_per_m2": 1.98, "asymmetry": 0.0, "isotope": "139La", "quadrupole_coupling_size_MHz": 9.86, "highest_NQR_line_MHz": 2.11}, "La2": {"Vzz_1e21_V_per_m2": -11.3, "asymmetry": 0.33, "isotope": "139La", "quadrupole_coupling_size_MHz": 56.3, "highest_NQR_line_MHz": 11.9}, "Pd": {"Vzz_1e21_V_per_m2": -6.03, "asymmetry": 0.0, "isotope": "105Pd", "quadrupole_coupling_size_MHz": 96.2, "highest_NQR_line_MHz": 28.8}, "Au": {"Vzz_1e21_V_per_m2": -4.66, "asymmetry": 0.0, "Vzz_axis": "along c", "isotope": "197Au", "quadrupole_coupling_size_MHz": 61.6, "highest_NQR_line_MHz": 30.8}}}, "structure": {"cell": {"a": 5.344, "c": 16.977}, "sites": [["La", "4e", 0, 0, 0.227], ["La", "8g", 0, 0.5, 0.1047], ["Pd", "2a", 0, 0, 0], ["Au", "2b", 0, 0, 0.5]], "relaxed_in": "r²SCAN", "starting_structure": "a calculated one from the Alexandria database"}, "ground_state": {"method": "r²SCAN", "program": "our DFT code", "energy_above_hull_meV_per_atom": 82, "magnetic_order": null}, "notes_on_the_results": {"notes": ["By Löwdin's projections in our DFT code, Au's d orbitals hold 9.58 electrons, and dxy + dx²−y² − (dxz + dyz)/2 − dz² is 0.00, with z along the axis of Vzz. These counts move charge from anions to cations, so they compare only between sites with like neighbours, and to about 0.03 electron. A positive imbalance makes Vzz more positive, but uneven p orbitals, which aren't counted, often outweigh it.", "The gradient at Pd is what is left of large parts that cancel. In our repeats of gradients over 0.3 × 10²¹ V/m² that passed our other checks, our DFT code's and VASP's sizes differed by over a quarter at 3 of 36 sites of Pd.", "The gradient at Au is less sure than the known error says. Those of linear gold(I) were 11 to 38% too small, and those of square-planar gold(III) up to 1.9 mm/s off, most of all where the measured one is near zero.", "At La1, La2 and Pd, a coarser mesh of k-points may change the gradient by up to a quarter, or by 0.04 × 10²¹ V/m² where it is small."]}, "run_times": {"this_property": ["Our DFT code, r²SCAN single point with electric field gradients (8 atoms, 1,728 k-points): 98 s on 4 vCPUs (Intel Xeon).", "Our DFT code, r²SCAN single point with electric field gradients on a coarser k-mesh as a check (8 atoms, 800 k-points): 86 s on 4 vCPUs (Intel Xeon).", "Our DFT code, r²SCAN single point (8 atoms, 392 k-points): 18 s on 4 vCPUs (AMD EPYC).", "Together these used 13 vCPU-minutes."]}}